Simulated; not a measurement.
{"formula": "W7Mo", "space_group": "R-3m", "property": "Raman spectrum", "method": {"name": "harmonic modes at Γ, from force constants by perturbation theory in r²SCAN", "program": "The DFT code, with our own scripts for the modes and their symmetries", "known_error": "In our tests on 8 metals, half of 23 measured Raman lines were met within 2.1%, but three were 13 to 15% off."}, "notes": ["The lines' areas aren't calculated.", "The k-points can move a metal's low modes far: in our tests a denser mesh raised one by half in one metal, and made a large imaginary one real in another.", "The values leave out spin–orbit coupling."], "caution": "Some of these results are doubtful; see the notes after them.", "structure": {"cell": {"a": 8.956, "c": 10.97}, "sites": [["W", "6c", 0, 0, 0.1251], ["W", "18h", 0.1666, 0.8334, 0.4583], ["W", "18h", 0.1666, 0.8334, 0.7083], ["Mo", "6c", 0, 0, 0.3751]], "relaxed_in": "r²SCAN", "starting_structure": "a calculated one from the Alexandria database"}, "values": {"lines_allowed_by_symmetry": 14, "strongest_line_cm-1": null, "strongest_line_percent_of_area": null, "strongest_line_efficiency_1e-9_per_cm_per_sr": null, "total_efficiency_1e-9_per_cm_per_sr": null, "lines": [{"frequency_cm-1": 135, "symmetry": "A1g", "kinetic_energy_and_motion": "W 100%"}, {"frequency_cm-1": 136, "symmetry": "Eg", "kinetic_energy_and_motion": "W 100%"}, {"frequency_cm-1": 138, "symmetry": "Eg", "kinetic_energy_and_motion": "W 100%"}, {"frequency_cm-1": 143, "symmetry": "Eg", "kinetic_energy_and_motion": "W 95%"}, {"frequency_cm-1": 145, "symmetry": "A1g", "kinetic_energy_and_motion": "W 86%"}, {"frequency_cm-1": 161, "symmetry": "Eg", "kinetic_energy_and_motion": "W 91%"}, {"frequency_cm-1": 185, "symmetry": "A1g", "kinetic_energy_and_motion": "W 100%"}, {"frequency_cm-1": 186, "symmetry": "Eg", "kinetic_energy_and_motion": "W 100%"}, {"frequency_cm-1": 192, "symmetry": "A1g", "kinetic_energy_and_motion": "W 94%"}, {"frequency_cm-1": 195, "symmetry": "Eg", "kinetic_energy_and_motion": "W 91%"}, {"frequency_cm-1": 209, "symmetry": "A1g", "kinetic_energy_and_motion": "W 95%"}, {"frequency_cm-1": 216, "symmetry": "Eg", "kinetic_energy_and_motion": "W 90%"}, {"frequency_cm-1": 243, "symmetry": "Eg", "kinetic_energy_and_motion": "Mo 67%, W 33%"}, {"frequency_cm-1": 257, "symmetry": "A1g", "kinetic_energy_and_motion": "Mo 75%, W 25%"}], "optical_modes_by_where_symmetry_allows_them": {"Raman": "6A1g + 8Eg", "infrared": "5A2u + 7Eu", "neither Raman nor infrared": "2A1u + 2A2g"}}, "ground_state": {"method": "r²SCAN", "program": "dft", "energy_above_hull_meV_per_atom": 0, "magnetic_order": "none"}, "notes_on_the_results": {"notes": ["In r²SCAN the crystal has no gap, so any laser would be in resonance.", "A separate calculation of its harmonic spectrum, by frozen waves, found no imaginary mode at its own wavevectors."]}, "run_times": {"this_property": ["r²SCAN DFPT Γ-point phonons with their ground state (16 atoms, 500 k-points): 37 min on 16 vCPUs (Intel Xeon)."]}}